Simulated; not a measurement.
{"step": "Si–Si + NH₃ → Si–NH₂ + H–Si", "site": "a vacancy of O", "place": "3.1 Å into the amorphous SiO₂ from interface 1, the Si face, (0001), of 4H-SiC under SiO₂", "stack": "SiO₂ on the polar faces of 4H-SiC", "series": ["the reactions of one O vacancy (at O278, a vacancy of O) in a stack of SiO₂ on the polar faces of 4H-SiC, by the reagent", "the step Si–Si + NH₃ → Si–NH₂ + H–Si, at the O vacancy of amorphous SiO₂ in a stack of SiO₂ on the polar faces of 4H-SiC, by its depth at interface 1, the Si face, (0001), of 4H-SiC under SiO₂"], "model": "The clean cell has 282 atoms and is 11.1 × 11.1 Å in the plane. It repeats 15 Å of 4H-SiC and 11 Å of amorphous SiO₂, with no vacuum. In the plane the 4H-SiC has r²SCAN's lattice constant (a = 3.078 Å). The film is one small, fully bonded network of about 2.2 g/cm³, which stands in for the glass. Interface 1 has 11 Si–O bonds to the film, with one C adatom on three Si. Interface 2 has eight C–Si and three C–O bonds to the film. The cell is one of 48 networks that were annealed by switching bonds under a model of springs, with eight H atoms on chosen sorts of site. The learned potential PET-MAD relaxed the lowest, and r²SCAN chose among eight for a low energy, a clean gap, a small field in the channel and a usual density. The cell was aged until 47 anneals and pushes with PET-MAD proposed nothing that r²SCAN put 0.01 eV lower. r²SCAN then relaxed its atoms and its period. A real interface has many local structures, and this is only one.", "method": "Plane-wave PAW DFT in our DFT code, with waves that fade out about a cutoff of 510 eV and end at 561, the one k-point (¼, ¼, ¼) and 0.01 eV of Gaussian smearing. A model of springs sketched routes for this step, with its possible partners and the sides from which they meet. PET-MAD and another learned potential followed those, and proposed 3 routes. The meta-GGA r²SCAN took a single point at each one's top, and relaxed the ends of each, with all atoms free in a fixed lattice. It ran a climbing-image nudged elastic band of five inner images on 2 of them, and the one with about the lowest top is given, with a preference for the named bonds and for low ends. The screened hybrid HSE06 then relaxed that route's ends and band again. The values in the double range-separated hybrid HISS are single points on HSE06's structures. The values in r²SCAN+rVV10 and the GGA RPBE are single points on r²SCAN's structures. The periodic images of each stage's fitted dipole are removed by this study's own model of layered dielectrics. Every functional's start, top and end were solved with a search for lower electronic states. This is one step at one site of one model, and another mechanism can be lower. The energies have no vibrations, tunnelling or temperature.", "known_errors": "Against 10 measured activation energies of H₂'s reaction with dangling bonds and of the H's loss, with zero-point terms, HSE06 was 0.35 eV off on average (16% of their size). That missed our marks, but beat predicting no change between like cases. The others' mean misses were: HISS 0.36 eV (17%), r²SCAN 0.39 eV (18%). At the Si and Ge of a channel, its barriers counted from H₂ in the gas were on average 0.33 eV too low (21%), and its energies to free an H atom 0.48 eV too high (18%). Some of the measured barriers count from H₂ dissolved in the oxide, which could move that first error by 0.1 eV (6%) either way. Those are all in Si, SiGe, SiC or SiO₂, and no other material's, passivant's or step's energy was checked. In 162 cases drawn at random, a wider search from another seed found a top over 0.1 eV lower in r²SCAN for 11, by up to 1.05 eV (65% of its barrier). In 124 cases, VASP's r²SCAN barrier on the same structures differed by 0.01 eV on average (0.9%). A site alone was relaxed once from the clean stack's structure, with no search for lower forms. ", "notes": ["In HSE06 and r²SCAN the step between the relaxed ends differs from its name, as Si200–N283 is bonded at both ends.", "In HSE06 and r²SCAN the program warned that an end may lie above its minimum, which would make the barrier from it too low.", "In r²SCAN another route's start, with the reactants placed otherwise, lies 0.37 eV under this one's, so the barrier from there is that much higher.", "In r²SCAN another route's end, with the products placed otherwise, lies 0.12 eV under this one's, so the barrier from there is that much higher."], "conventions": "The reaction energy is the end's less the start's. Each is this route's own local minimum, with the reactants or the products side by side, and their lowest form can lie well under it. Atoms keep their numbers in the clean stack, but for added ones and the site's own H, which follow those, and z runs across the layers. Each near atom is given in one periodic image, so a bond may cross the cell's edge. An IAO charge is an atom's charge in our DFT code's intrinsic atomic orbitals.", "bonds_in_HSE06": {"broken": ["Si200–Si215", "N283–H286"], "formed": ["Si215–H286"]}, "barrier_eV": {"HSE06": 1.1, "HISS": 1.15, "r²SCAN": 1.11, "r²SCAN+rVV10": 1.09, "RPBE": 1.16}, "reverse_barrier_eV": {"HSE06": 1.89, "HISS": 2.05, "r²SCAN": 2.01, "r²SCAN+rVV10": 1.98, "RPBE": 1.99}, "reaction_energy_eV": {"HSE06": -0.79, "HISS": -0.9, "r²SCAN": -0.9, "r²SCAN+rVV10": -0.89, "RPBE": -0.83}, "eV over the neutral site alone and NH₃ in the gas": {"start": {"HSE06": 0.88, "HISS": 0.83, "r²SCAN": 0.66, "r²SCAN+rVV10": 0.38, "RPBE": 1.49}, "top": {"HSE06": 1.98, "HISS": 1.98, "r²SCAN": 1.77, "r²SCAN+rVV10": 1.47, "RPBE": 2.65}, "end": {"HSE06": 0.09, "HISS": -0.07, "r²SCAN": -0.24, "r²SCAN+rVV10": -0.51, "RPBE": 0.66}}, "agreement_of_the_functionals": {"spread_of_the_barrier": "0.07 eV, or 6% of HSE06's barrier", "all_give_the_reaction_energy_one_sign": true}, "paths": {"HSE06": {"distance_along_it_angstrom": [0.0, 1.44, 3.2, 4.74, 6.29, 8.25, 9.26], "uncorrected_energy_eV": [0.0, 0.21, 1.09, -0.63, -0.68, -0.79, -0.8], "lengths_angstrom": {"Si200–Si215": [2.46, 2.58, 3.45, 3.81, 3.87, 3.6, 3.87], "Si200–N283": [1.91, 1.89, 1.79, 1.71, 1.7, 1.7, 1.69], "Si215–H286": [3.0, 2.8, 2.23, 1.43, 1.44, 1.46, 1.44], "N283–H286": [1.01, 1.01, 1.04, 2.07, 2.21, 2.26, 2.34]}}, "r²SCAN": {"distance_along_it_angstrom": [0.0, 1.34, 3.14, 4.61, 5.93, 8.18, 9.15], "uncorrected_energy_eV": [0.0, 0.18, 1.1, -0.66, -0.76, -0.87, -0.91], "lengths_angstrom": {"Si200–Si215": [2.46, 2.55, 3.42, 3.79, 3.9, 3.64, 3.84], "Si200–N283": [1.91, 1.89, 1.79, 1.71, 1.71, 1.7, 1.69], "Si215–H286": [2.99, 2.81, 2.25, 1.43, 1.43, 1.45, 1.45], "N283–H286": [1.01, 1.01, 1.05, 2.04, 2.2, 2.27, 2.37]}}}, "hydrogen's_vibrations_in_r²SCAN": {"moving_atoms_with_all_others_held": ["H286"], "harmonic_modes_per_cm": {"start": [1051, 1196, 3367], "top": [744, 1232, 2835], "end": [796, 1002, 2395]}, "note": "The top's unstable mode needs atoms that are held here, so it isn't among these, and the top's zero-point term keeps a mode too many.", "zero_point_energy_to_add_eV": {"barrier": {"H": -0.05, "D": -0.035}, "reverse_barrier": {"H": 0.038, "D": 0.027}, "reaction_energy": {"H": -0.088, "D": -0.062}}}, "rates": {"about": "Estimates as (kT/h) exp(−barrier/kT), with any zero-point term above, and with no entropy or tunnelling. They are for atoms that already lie as at that end, so the supply of a reactant isn't in them. A barrier under 0.15 eV has none, nor has a path with no top between its ends, or an end that is held or that lies over a dip. The isotope ratio is from the harmonic partition functions of the modes above. An error of 0.1 eV is a factor of 18 at 125 °C, and of 6 at 400 °C.", "forward at 125 °C": {"log10_per_second": {"HSE06": -0.4, "HISS": -1.0, "r²SCAN": -0.5, "r²SCAN+rVV10": -0.2, "RPBE": -1.1}, "spread_in_decades": 0.9, "rate_over_that_with_D_for_every_moving_H": 1.5}, "forward at 400 °C": {"log10_per_second": {"HSE06": 5.3, "HISS": 4.9, "r²SCAN": 5.2, "r²SCAN+rVV10": 5.4, "RPBE": 4.8}, "spread_in_decades": 0.6, "rate_over_that_with_D_for_every_moving_H": 1.2}, "reverse at 125 °C": {"log10_per_second": {"HSE06": -11.5, "HISS": -13.5, "r²SCAN": -13.0, "r²SCAN+rVV10": -12.6, "RPBE": -12.8}, "spread_in_decades": 2.0, "rate_over_that_with_D_for_every_moving_H": 0.7}, "reverse at 400 °C": {"log10_per_second": {"HSE06": -1.3, "HISS": -2.5, "r²SCAN": -2.2, "r²SCAN+rVV10": -2.0, "RPBE": -2.0}, "spread_in_decades": 1.2, "rate_over_that_with_D_for_every_moving_H": 0.8}}, "electrons_in_HSE06": {"gap of 4H-SiC, eV": 3.13, "start": {"iao_charges": {"N283": -0.71, "H284": 0.33, "H285": 0.32, "H286": 0.3, "Si215": 1.3, "Si200": 1.36}, "localised orbitals over the valence edge of 4H-SiC": [{"eV": -0.54, "spin": "both", "filling": 1.0, "largest_shares": {"Si215": 0.16, "Si200": 0.11, "O227": 0.05, "O232": 0.05}}, {"eV": -0.51, "spin": "both", "filling": 1.0, "largest_shares": {"Si215": 0.1, "Si200": 0.07, "C160": 0.04, "O227": 0.03}}]}, "top": {"iao_charges": {"N283": -0.74, "H284": 0.33, "H285": 0.34, "H286": 0.29, "Si215": 0.9, "Si200": 1.74}, "localised orbitals over the valence edge of 4H-SiC": [{"eV": 1.7, "spin": "both", "filling": 1.0, "largest_shares": {"Si215": 0.43, "H286": 0.16, "O232": 0.08, "O253": 0.07}}]}, "end": {"iao_charges": {"N283": -0.95, "H284": 0.3, "H285": 0.31, "H286": -0.19, "Si215": 1.55, "Si200": 1.74}, "localised orbitals over the valence edge of 4H-SiC": [{"eV": -0.51, "spin": "both", "filling": 1.0, "largest_shares": {"N283": 0.15, "C160": 0.1, "C181": 0.08, "C134": 0.05}}]}}, "ends_in_HSE06": {"start": [{"atom": "N283", "bonds_angstrom": {"H286": 1.011, "H284": 1.015, "H285": 1.018, "Si200": 1.914}, "bond_angles_degrees": [107.4, 107.4, 107.5, 107.6, 111.0, 116.0]}, {"atom": "H284", "bonds_angstrom": {"N283": 1.015}}, {"atom": "H285", "bonds_angstrom": {"N283": 1.018}}, {"atom": "H286", "bonds_angstrom": {"N283": 1.011}}, {"atom": "Si215", "bonds_angstrom": {"O250": 1.643, "O232": 1.651, "O253": 1.663, "Si200": 2.459}, "bond_angles_degrees": [102.2, 106.3, 106.5, 110.1, 111.1, 120.1]}, {"atom": "Si200", "bonds_angstrom": {"O190": 1.662, "O227": 1.686, "O244": 1.697, "N283": 1.914, "Si215": 2.459}}], "end": [{"atom": "N283", "bonds_angstrom": {"H284": 1.008, "H285": 1.009, "Si200": 1.685}, "bond_angles_degrees": [112.3, 116.0, 118.6]}, {"atom": "H284", "bonds_angstrom": {"N283": 1.008}}, {"atom": "H285", "bonds_angstrom": {"N283": 1.009}}, {"atom": "H286", "bonds_angstrom": {"Si215": 1.444}}, {"atom": "Si215", "bonds_angstrom": {"H286": 1.444, "O250": 1.615, "O253": 1.615, "O232": 1.635}, "bond_angles_degrees": [100.9, 108.8, 109.1, 110.6, 113.4, 114.1]}, {"atom": "Si200", "bonds_angstrom": {"O190": 1.606, "O244": 1.629, "O227": 1.66, "N283": 1.685}, "bond_angles_degrees": [104.5, 104.5, 106.6, 108.1, 115.2, 118.4]}]}, "near_atoms_in_HSE06_angstrom": {"start": {"H286": [0.49, 0.64, -0.45], "N283": [1.14, 0.05, 0.06], "H285": [1.2, -0.87, -0.37], "H284": [2.05, 0.48, 0.0], "Si215": [-1.49, -1.27, 0.75], "Si200": [0.44, -0.19, 1.82], "H182": [0.77, 2.57, -0.42], "O253": [-1.56, -1.4, -0.91], "O244": [0.56, 1.5, 1.99], "C181": [0.79, 2.47, -1.51], "Si175": [0.44, 0.88, -2.78], "O230": [-2.37, 1.61, -0.99], "O234": [1.26, -2.66, -1.02], "O227": [-0.2, -0.61, 3.33], "O190": [1.81, -1.05, 2.18], "C157": [-1.29, 0.17, -3.21], "O250": [-1.46, -2.85, 1.21], "O232": [-2.91, -0.57, 1.22], "Si169": [-1.69, -1.56, -2.53], "C159": [1.67, -0.58, -3.15], "O224": [-1.72, 3.22, 1.12], "O279": [3.64, -0.37, -0.95], "Si180": [1.25, -2.36, -2.66], "H191": [2.64, -0.94, 1.72], "Si199": [-3.41, 0.16, 2.59], "Si166": [3.42, -0.16, -2.61], "Si194": [0.99, -4.19, -0.46], "Si203": [0.64, 2.84, 2.88], "O229": [1.23, -4.33, 1.1], "Si192": [0.6, -0.99, 4.66], "O272": [-3.1, -0.88, 3.77], "Si218": [-1.95, -4.12, 2.07]}, "top, those over 0.1 Å from the start": {"H286": [0.0, 0.0, 0.0], "N283": [1.01, -0.16, 0.23], "H285": [1.17, -1.14, -0.01], "H284": [1.74, 0.39, -0.24], "Si215": [-1.72, -1.27, 0.62], "Si200": [1.12, 0.14, 1.99], "H182": [0.72, 2.44, -0.4], "O253": [-1.97, -1.69, -1.01], "O244": [1.03, 1.76, 1.99], "C181": [0.75, 2.37, -1.49], "O227": [0.21, -0.51, 3.16], "O190": [2.58, -0.5, 2.09], "O250": [-1.61, -2.85, 1.22], "O232": [-3.23, -0.71, 1.16], "Si169": [-1.81, -1.65, -2.6], "O224": [-1.64, 3.16, 1.04], "H191": [3.19, -0.15, 2.76], "Si203": [0.83, 3.06, 2.95], "O229": [1.2, -4.2, 1.09], "Si192": [0.71, -0.84, 4.68], "O272": [-2.97, -0.94, 3.71]}, "end, those over 0.1 Å from the start": {"H286": [-0.81, -1.55, 1.42], "N283": [0.45, 0.02, 0.22], "H285": [0.53, -0.92, -0.13], "H284": [-0.44, 0.44, 0.0], "Si215": [-2.02, -1.68, 0.64], "Si200": [1.11, 0.3, 1.75], "H182": [0.8, 2.47, -0.4], "O253": [-1.76, -1.62, -0.95], "O244": [1.12, 1.92, 1.9], "O227": [0.34, -0.34, 3.07], "O190": [2.56, -0.39, 1.69], "O250": [-2.49, -3.17, 1.05], "O232": [-3.09, -0.51, 1.04], "Si169": [-1.76, -1.64, -2.59], "O224": [-1.66, 3.12, 1.08], "H191": [3.13, -0.24, 2.45], "Si199": [-3.36, 0.09, 2.53], "Si203": [0.88, 3.13, 2.94], "O229": [1.15, -4.12, 1.09], "Si192": [0.72, -0.74, 4.59], "O272": [-2.92, -1.12, 3.49], "Si218": [-2.29, -4.4, 2.08]}}, "other_routes_in_r²SCAN": ["Its top lies 0.72 eV over the given one's."], "run_times": ["r²SCAN relaxation in our DFT code (282 atoms): 48 s on 16 vCPUs (AMD EPYC).", "r²SCAN single point with a search for lower states in our DFT code, 2 runs (281 to 282 atoms): 100 to 113 s each on 16 vCPUs (AMD EPYC).", "sketches of the reaction's routes from a model of springs: 6 s on 2 vCPUs (AMD EPYC).", "searches for saddles and their ends with a learned potential, and not DFT (285 atoms): 162 s on one shared H100.", "r²SCAN single point in our DFT code, 3 runs (285 atoms): 39 to 131 s each on 16 vCPUs (AMD EPYC, Intel Xeon).", "r²SCAN relaxation of a reaction's end in our DFT code, 7 runs (281 to 285 atoms): 126 to 296 s each on 16 vCPUs (AMD EPYC, Intel Xeon, Intel Xeon 6975P-C).", "search of the reaction's routes with the learned potential PET-MAD (285 atoms): 1,230 s on 16 vCPUs (AMD EPYC).", "r²SCAN elastic band in our DFT code, 2 runs (285 atoms): 1,077 to 1,940 s each on 16 vCPUs (AMD EPYC).", "r²SCAN single point with a search for lower states in our DFT code, 3 runs (285 atoms): 11 to 12 s each on one H100.", "HSE06 relaxation in our DFT code (282 atoms): 221 s on 16 vCPUs (AMD EPYC).", "HSE06 single point with a search for lower states in our DFT code (282 atoms): 29 s on one H200.", "HSE06 relaxation of a reaction's end in our DFT code, 3 runs (281 to 285 atoms): 15 to 16 s each on one H100.", "HSE06 elastic band in our DFT code (285 atoms): 134 s on one H100.", "HSE06 single point with a search for lower states in our DFT code, 4 runs (281 to 285 atoms): 30 to 32 s each on one H100.", "HISS single point with a search for lower states in our DFT code, 4 runs (281 to 285 atoms): 45 to 46 s each on one H100.", "HISS single point with a search for lower states in our DFT code (282 atoms): 53 s on one H200.", "RPBE single point with a search for lower states in our DFT code, 3 runs (285 atoms): 10 s each on one H100.", "RPBE single point with a search for lower states in our DFT code, 2 runs (281 to 282 atoms): 92 to 137 s each on 16 vCPUs (AMD EPYC, Intel Xeon).", "r²SCAN+rVV10 single point with a search for lower states in our DFT code, 3 runs (285 atoms): 10 to 11 s each on one H100.", "r²SCAN+rVV10 single point with a search for lower states in our DFT code, 2 runs (281 to 282 atoms): 80 to 288 s each on 16 vCPUs (AMD EPYC, Intel Xeon).", "r²SCAN displacements of hydrogen in our DFT code, 3 runs (285 atoms): 195 to 389 s each on 16 vCPUs (AMD EPYC 9755, Intel Xeon Platinum 8259CL)."]}